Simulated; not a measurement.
{"material": "amorphous SiO₂/largely crystalline HfO₂ with an oxide layer of 75% Lu and 25% Zr", "family": "dipole layers between amorphous silica and largely crystalline hafnia", "design": {"dopant": "Lu", "codopant": "Zr", "share": 25}, "added_cations_1e14_per_cm2": {"Lu": 5.44, "Zr": 1.81}, "method": "Learned potentials made this structure. NEP89 quenched the two films, and PET-MAD relaxed them, and then, with every mass set to 25 u, melted the middle of the stack at 5000 K, held it at 3200 K for 4.5 ps, cooled it to 1400 K in 9 ps and then to 100 K, and relaxed it. r²SCAN at 500 eV (PAW, Γ point, dipole correction) then relaxed it for up to 12 steps, towards 0.12 eV/Å. Atoms tagged 0 stayed where the potentials put them, and those tagged 2 moved as one body. The undoped stacks' and crystalline oxides' values were calculated beforehand in the DFT code, with the same PAW files. A threshold shift is the vacuum step of a blank, which is the same stack with a layer of HfO₂, less this stack's.", "check_against_measurements": "This method missed its check: for six elements, differences between mean shifts were 0.32 V off, where 0.25 was allowed and predicting no change gives 0.44. That supports a large change's direction, and not its size. The other quantities are unchecked. No measured shift was compared for Lu. No measured shift was compared for Zr.", "limits": "There is no silicon channel, gate metal or fixed charge, and the layer was put at the interface by hand. The potentials have no explicit long-range electrostatics. PET-MAD's energies favour large dipoles more than r²SCAN's do, so it probably exaggerates differences between layers. The slab's free faces can set its gap. The melt's height is fixed by an assumed volume for each oxide, which the added thickness mostly repeats.", "note": "This is one small glass. Its step scatters from glass to glass by 0.6 to 1.2 V, depending on the layer, so only the mean of many is a prediction. A state's shares are as the DFT code divides it among the atoms, and another division would give other shares.", "zero_of_the_shifts": "The blank only adds HfO₂ to HfO₂, which should shift nothing, yet its vacuum step lies 0.26 ± 0.05 V from that of the stack with no layer, for an unknown cause. So the zero of these shifts is unsure by about that much, and those from the blank were mostly more negative than the measured ones. This layer's mean shift is negative from the blank and positive from the stack with no layer, so the calculation doesn't show which way it moves a threshold.", "threshold_shift_of_all_cells_V": {"mean": -0.255, "standard_error": 0.071, "cells": 127, "mean_from_the_stack_with_no_layer": 0.009}, "r2SCAN": {"vacuum_step_hafnia_less_silica_eV": -0.961, "slab_gap_eV": 4.248, "highest_filled_state_shares": {"O": 0.9, "Si": 0.01, "Hf": 0.02, "Lu": 0.07, "Zr": 0.0}, "lowest_empty_state_shares": {"O": 0.4, "Si": 0.0, "Hf": 0.59, "Lu": 0.01, "Zr": 0.01}, "threshold_shift_V": -0.467, "largest_force_left_eV_per_angstrom": 0.062, "dopants": {"Lu": {"effective_coordination_number": 5.17, "oxygen_bond_angstrom": 2.187, "share_of_its_oxygens_on_Si": 0.32, "share_of_its_oxygens_on_Hf": 0.64}, "Zr": {"effective_coordination_number": 5.18, "oxygen_bond_angstrom": 2.085, "share_of_its_oxygens_on_Si": 0.25, "share_of_its_oxygens_on_Hf": 0.67}}, "Si_O_Si_bridges": 43, "oxygens_on_one_Si": 10, "O_O_bonds": 0}, "structure_from_the_learned_potentials": {"cell_angstrom": [10.5, 10.5, 29.0], "elements": "O Si Si Si O O O Si O O O Si Si O Si O Si Si Si O Si O O Si O O O Si Si O O O O O Si O O Si O O Si O O O O Si O O Si O O O O Si O Si O O O Si Si O O Si O O O O O O O O O O O O O O O Hf O O O Hf O O O Hf O O Hf O Hf O O O O Hf O O O Hf O O Hf O O Hf Hf Hf O O O Hf O Hf O O O O O Hf Hf Hf Hf O O O Hf Hf O O Hf O O O Hf Hf Hf O Hf O O O O O O Lu O Lu Lu Zr O Lu Lu Zr O O O O Lu O O O O", "tags": "001111000001101110010001101001100011101001111100110101001111100011011110122121111112121212212111211222211221211221212212121221111222122211212221111111111111111111111", "positions_angstrom": [[3.377, 3.662, 5.831], [4.443, 4.417, 6.814], [7.044, 6.35, 9.053], [4.112, 2.131, 11.547], [7.574, 1.567, 11.702], [2.93, 7.508, 12.391], [4.053, 10.207, 8.279], [3.452, 9.07, 7.276], [10.32, 10.194, 5.644], [0.429, 7.787, 6.927], [9.6, 4.135, 7.142], [3.913, 8.779, 12.37], [4.741, 10.328, 9.786], [0.727, 4.237, 5.187], [1.539, 3.118, 12.914], [4.081, 1.233, 10.234], [9.912, 7.062, 10.622], [1.226, 7.245, 8.276], [0.24, 4.218, 8.261], [2.086, 4.687, 12.665], [5.361, 7.169, 6.759], [0.87, 9.965, 8.099], [9.397, 2.346, 5.153], [7.793, 0.219, 10.748], [0.821, 1.33, 9.886], [4.699, 8.564, 6.372], [5.888, 5.449, 13.673], [9.644, 3.925, 5.555], [10.428, 0.563, 8.774], [3.146, 10.044, 13.103], [9.035, 0.228, 9.65], [4.219, 6.012, 6.692], [7.773, 5.666, 7.786], [6.551, 6.678, 5.767], [0.522, 2.789, 10.466], [5.978, 5.365, 9.825], [9.971, 3.597, 9.542], [0.819, 9.331, 6.599], [2.68, 2.128, 12.324], [2.749, 7.837, 8.114], [1.814, 3.294, 6.033], [7.007, 0.552, 14.219], [1.852, 3.718, 10.297], [1.645, 3.89, 16.671], [8.76, 8.505, 14.391], [1.907, 5.176, 11.048], [6.019, 4.172, 6.422], [0.948, 5.666, 8.372], [6.68, 1.648, 13.095], [6.398, 10.432, 9.913], [9.992, 1.498, 7.521], [8.125, 9.625, 11.92], [1.41, 1.772, 5.623], [4.5, 4.655, 9.809], [2.364, 9.515, 6.148], [7.235, 5.285, 6.277], [5.249, 8.405, 13.216], [4.567, 3.604, 11.049], [0.351, 7.834, 9.538], [5.691, 4.223, 14.65], [9.303, 9.062, 12.933], [4.112, 3.984, 8.339], [5.928, 7.349, 8.287], [10.37, 1.303, 5.939], [8.356, 6.781, 10.013], [6.103, 4.284, 16.227], [1.483, 3.366, 7.631], [6.755, 3.028, 14.026], [4.264, 9.178, 10.805], [0.421, 5.802, 11.0], [3.313, 5.706, 10.378], [8.346, 4.826, 5.16], [3.593, 6.677, 18.12], [3.441, 5.318, 22.029], [10.44, 0.067, 22.026], [8.74, 1.702, 20.046], [6.94, 7.845, 21.839], [3.887, 6.47, 15.342], [6.824, 1.373, 18.165], [3.422, 8.03, 19.664], [5.197, 6.724, 20.194], [8.716, 6.692, 20.231], [1.65, 8.96, 15.307], [10.441, 3.844, 23.415], [7.397, 4.092, 18.695], [8.689, 2.55, 23.786], [9.844, 7.816, 12.035], [1.69, 1.181, 22.309], [1.972, 1.037, 16.147], [5.19, 7.803, 23.794], [3.441, 3.843, 23.412], [5.155, 1.373, 20.249], [5.192, 1.18, 22.309], [8.578, 9.237, 19.597], [1.626, 6.694, 19.928], [1.394, 6.795, 16.784], [3.439, 2.592, 21.825], [3.357, 2.643, 16.33], [5.206, 3.9, 19.952], [1.694, 4.99, 23.846], [3.44, 0.065, 22.023], [8.69, 6.436, 22.326], [1.69, 2.55, 23.779], [1.567, 9.22, 19.829], [3.119, 7.884, 16.33], [8.691, 10.247, 23.843], [10.441, 5.32, 22.033], [6.956, 7.876, 19.664], [10.439, 9.1, 23.421], [5.207, 10.359, 17.585], [5.065, 1.497, 16.232], [5.19, 2.549, 23.781], [10.433, 2.595, 21.828], [8.656, 5.334, 17.813], [5.191, 4.989, 23.844], [10.306, 8.008, 19.606], [10.431, 7.847, 21.84], [8.688, 7.804, 23.801], [5.334, 9.122, 19.295], [6.939, 2.593, 21.826], [9.652, 7.121, 17.854], [8.69, 1.183, 22.311], [6.781, 2.567, 19.8], [5.193, 6.432, 22.322], [6.942, 3.842, 23.414], [7.177, 9.672, 17.082], [6.998, 6.689, 18.046], [0.175, 2.888, 12.034], [0.158, 2.868, 19.778], [3.44, 9.098, 23.418], [6.942, 5.318, 22.031], [1.692, 10.245, 23.84], [1.903, 5.27, 18.143], [5.189, 10.245, 23.841], [1.688, 7.804, 23.793], [8.692, 4.991, 23.847], [1.693, 0.211, 18.414], [3.587, 2.736, 19.732], [6.941, 9.098, 23.42], [1.921, 3.935, 19.802], [1.691, 6.433, 22.323], [6.941, 0.065, 22.026], [3.438, 7.843, 21.837], [3.19, 9.311, 17.956], [5.148, 1.544, 12.613], [3.699, 3.968, 17.91], [3.44, 1.386, 18.201], [10.314, 8.159, 16.133], [4.823, 9.126, 16.044], [3.912, 5.994, 13.413], [10.491, 2.686, 16.183], [1.686, 0.147, 14.212], [10.313, 4.54, 18.672], [5.4, 5.278, 18.311], [7.12, 2.296, 16.132], [8.659, 0.261, 18.108], [10.48, 10.142, 13.287], [8.918, 4.123, 16.26], [1.695, 1.412, 20.17], [0.143, 1.672, 18.177], [6.555, 9.075, 14.756], [10.481, 9.578, 17.749], [1.18, 2.491, 14.326], [8.931, 1.199, 16.321], [4.116, 3.68, 14.656]]}, "structure_after_r2SCAN": {"cell_angstrom": [10.5, 10.5, 29.0], "elements": "O Si Si Si O O O Si O O O Si Si O Si O Si Si Si O Si O O Si O O O Si Si O O O O O Si O O Si O O Si O O O O Si O O Si O O O O Si O Si O O O Si Si O O Si O O O O O O O O O O O O O O O Hf O O O Hf O O O Hf O O Hf O Hf O O O O Hf O O O Hf O O Hf O O Hf Hf Hf O O O Hf O Hf O O O O O Hf Hf Hf Hf O O O Hf Hf O O Hf O O O Hf Hf Hf O Hf O O O O O O Lu O Lu Lu Zr O Lu Lu Zr O O O O Lu O O O O", "tags": "001111000001101110010001101001100011101001111100110101001111100011011110122121111112121212212111211222211221211221212212121221111222122211212221111111111111111111111", "positions_angstrom": [[3.377, 3.662, 5.831], [4.443, 4.417, 6.814], [7.049, 6.354, 9.05], [4.19, 2.124, 11.481], [7.648, 1.516, 11.581], [2.958, 7.492, 12.331], [4.053, 10.207, 8.279], [3.452, 9.07, 7.276], [10.32, 10.194, 5.644], [0.429, 7.787, 6.927], [9.6, 4.135, 7.142], [3.958, 8.748, 12.304], [4.782, 10.321, 9.747], [0.727, 4.237, 5.187], [1.632, 3.072, 12.856], [4.197, 1.274, 10.14], [9.923, 7.028, 10.597], [1.226, 7.245, 8.276], [0.24, 4.218, 8.261], [2.144, 4.652, 12.612], [5.361, 7.169, 6.759], [0.87, 9.965, 8.099], [9.397, 2.346, 5.153], [7.823, 0.143, 10.675], [0.801, 1.32, 9.901], [4.699, 8.564, 6.372], [6.042, 5.396, 13.565], [9.644, 3.925, 5.555], [10.428, 0.563, 8.774], [3.262, 10.032, 13.057], [9.047, 0.15, 9.583], [4.219, 6.012, 6.692], [7.773, 5.666, 7.786], [6.551, 6.678, 5.767], [0.522, 2.79, 10.458], [5.989, 5.366, 9.812], [9.964, 3.585, 9.534], [0.819, 9.331, 6.599], [2.742, 2.099, 12.201], [2.749, 7.837, 8.114], [1.814, 3.294, 6.033], [7.103, 0.503, 14.095], [1.85, 3.711, 10.244], [1.765, 3.774, 16.486], [8.813, 8.446, 14.304], [1.92, 5.156, 11.011], [6.019, 4.172, 6.422], [0.948, 5.666, 8.372], [6.762, 1.595, 12.968], [6.434, 10.353, 9.851], [9.992, 1.498, 7.521], [8.155, 9.558, 11.853], [1.41, 1.772, 5.623], [4.516, 4.66, 9.797], [2.364, 9.515, 6.148], [7.235, 5.285, 6.277], [5.315, 8.311, 13.086], [4.61, 3.631, 11.052], [0.35, 7.83, 9.529], [5.822, 4.153, 14.517], [9.347, 9.029, 12.864], [4.112, 3.984, 8.339], [5.928, 7.349, 8.287], [10.37, 1.303, 5.939], [8.364, 6.772, 10.0], [6.23, 4.159, 16.092], [1.483, 3.366, 7.631], [6.874, 2.977, 13.857], [4.27, 9.184, 10.75], [0.436, 5.773, 10.967], [3.323, 5.695, 10.346], [8.346, 4.826, 5.16], [3.704, 6.543, 17.945], [3.554, 5.161, 21.834], [10.553, -0.09, 21.831], [8.848, 1.536, 19.85], [7.053, 7.688, 21.644], [3.97, 6.35, 15.188], [6.925, 1.256, 17.973], [3.543, 7.889, 19.488], [5.317, 6.573, 20.001], [8.823, 6.538, 20.033], [1.736, 8.823, 15.149], [10.554, 3.687, 23.219], [7.533, 3.996, 18.603], [8.802, 2.393, 23.591], [9.892, 7.766, 12.009], [1.804, 1.023, 22.113], [2.073, 0.884, 16.03], [5.303, 7.645, 23.599], [3.554, 3.685, 23.216], [5.268, 1.216, 20.046], [5.305, 1.022, 22.113], [8.68, 9.085, 19.397], [1.726, 6.542, 19.739], [1.497, 6.666, 16.626], [3.552, 2.434, 21.63], [3.466, 2.527, 16.146], [5.312, 3.747, 19.777], [1.807, 4.833, 23.65], [3.554, -0.093, 21.828], [8.804, 6.279, 22.131], [1.803, 2.393, 23.584], [1.672, 9.074, 19.662], [3.216, 7.759, 16.18], [8.804, 10.09, 23.647], [10.554, 5.163, 21.838], [7.07, 7.732, 19.476], [10.553, 8.942, 23.226], [5.274, 10.254, 17.447], [5.157, 1.368, 16.047], [5.304, 2.392, 23.585], [10.546, 2.438, 21.632], [8.748, 5.2, 17.642], [5.304, 4.832, 23.649], [10.424, 7.855, 19.423], [10.545, 7.69, 21.644], [8.801, 7.646, 23.606], [5.446, 8.976, 19.12], [7.052, 2.436, 21.631], [9.758, 6.973, 17.677], [8.803, 1.026, 22.116], [6.896, 2.426, 19.617], [5.306, 6.274, 22.127], [7.055, 3.685, 23.219], [7.262, 9.565, 16.895], [7.107, 6.569, 17.84], [0.228, 2.88, 12.032], [0.272, 2.731, 19.597], [3.554, 8.941, 23.222], [7.056, 5.161, 21.836], [1.805, 10.088, 23.644], [2.016, 5.133, 17.962], [5.303, 10.088, 23.645], [1.801, 7.646, 23.598], [8.806, 4.834, 23.651], [1.793, 0.068, 18.244], [3.699, 2.592, 19.544], [7.054, 8.94, 23.225], [2.033, 3.788, 19.607], [1.804, 6.276, 22.127], [7.055, -0.092, 21.831], [3.551, 7.686, 21.642], [3.297, 9.18, 17.81], [5.224, 1.488, 12.516], [3.82, 3.826, 17.72], [3.555, 1.243, 18.018], [10.412, 8.019, 15.976], [4.898, 9.016, 15.905], [4.062, 5.943, 13.238], [10.572, 2.595, 16.073], [1.748, 0.045, 14.132], [10.421, 4.376, 18.458], [5.513, 5.137, 18.144], [7.222, 2.119, 15.926], [8.755, 0.124, 17.94], [10.516, 10.107, 13.19], [8.987, 3.991, 16.089], [1.808, 1.27, 19.986], [0.253, 1.536, 18.011], [6.636, 9.001, 14.65], [10.59, 9.437, 17.586], [1.334, 2.4, 14.257], [9.053, 1.061, 16.154], [4.254, 3.594, 14.486]]}, "run_times": ["melt and quench of 2 cells with the learned potential PET-MAD, 64 runs (165 atoms): 2,137 to 4,841 s each on 4 vCPUs (AMD EPYC, Intel Xeon).", "r²SCAN relaxation, 127 runs (165 atoms): 140 to 736 s each on 16 vCPUs (AMD EPYC, Intel Xeon).", "HSE06 single point, 4 runs (165 atoms): 404 to 910 s each on 16 vCPUs (AMD EPYC, Intel Xeon)."]}